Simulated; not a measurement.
{"formula": "Tl2AcBiS4", "space_group": "P2/m", "property": "electric field gradients and quadrupole couplings", "method": {"name": "r²SCAN+rVV10", "program": "dft", "known_error": "In our tests on 74 crystals, 83 quadrupole couplings of various elements lay typically 10% from the measured ones, and within 25% four times in five, though small ones can be far off."}, "notes": ["The gradients are for atoms at rest. Vzz is the tensor's principal value of largest size. A coupling is the size of eQVzz/h, for the isotope's tabulated quadrupole moment Q (Stone, IAEA, INDC(NDS)-0833, 2021, and for Bi arXiv:2503.19488). A site's number counts its element's sites in the structure's order. The gradients are calculated with harder PAW data than usual, which can change the gradients at elements other than Bi by about a tenth.", "Spin–orbit coupling is left out, which can move the gradients at and beside Tl and Bi. In our tests it moved some heavy elements' by next to nothing, and Bi's in Bi₂Se₃ by over half.", "The remaining notes are on the crystal's structure and ground state.", "The ground state's two gaps alone don't show whether spin–orbit coupling has inverted the bands.", "Without spin–orbit coupling, the gap in r²SCAN+rVV10 of a compound of Pb, Bi or Po can be far wider than the real one, as it is in PbTe and Bi₂Te₃.", "With spin–orbit coupling a gap in r²SCAN+rVV10 is usually too narrow, unless the bands are inverted, so it needn't be nearer the real one than the gap without."], "caution": "Some of these results are doubtful; see the notes after them.", "structure": {"cell": {"a": 7.352, "b": 4.259, "c": 7.765, "beta": 108.54}, "sites": [["Tl", "1a", 0, 0, 0], ["Tl", "1e", 0.5, 0.5, 0], ["Bi", "1f", 0, 0.5, 0.5], ["Ac", "1g", 0.5, 0, 0.5], ["S", "2m", 0.2278, 0, 0.7119], ["S", "2n", 0.2504, 0.5, 0.285]], "relaxed_in": "r²SCAN+rVV10", "starting_structure": "a calculated one from the Alexandria database"}, "values": {"sites": {"Tl1": {"Vzz_1e21_V_per_m2": -5.76, "asymmetry": 0.22}, "Tl2": {"Vzz_1e21_V_per_m2": -4.9, "asymmetry": 0.1}, "Bi": {"Vzz_1e21_V_per_m2": -3.03, "asymmetry": 0.83, "Vzz_axis": "along c", "isotope": "209Bi", "quadrupole_coupling_size_MHz": 30.9, "highest_NQR_line_MHz": 4.86}, "Ac": {"Vzz_1e21_V_per_m2": 14.9, "asymmetry": 0.43}, "S1": {"Vzz_1e21_V_per_m2": -7.66, "asymmetry": 0.29, "isotope": "33S", "quadrupole_coupling_size_MHz": 12.9, "highest_NQR_line_MHz": 6.52}, "S2": {"Vzz_1e21_V_per_m2": 7.24, "asymmetry": 0.24, "isotope": "33S", "quadrupole_coupling_size_MHz": 12.1, "highest_NQR_line_MHz": 6.13}}}, "ground_state": {"method": "r²SCAN+rVV10", "program": "dft", "energy_above_hull_meV_per_atom": 41, "magnetic_order": "none"}, "notes_on_the_results": {"notes": ["By Löwdin's projections, Bi's p orbital along the axis of Vzz holds 0.70 electrons, and the two across it 0.70 each on average. These counts move charge from anions to cations, so they compare only between sites with like neighbours, and to about 0.03 electron. In our tests an imbalance of under 0.2 electron followed the gradient poorly.", "Where the asymmetry is near 1, Vzz's sign and axis say little."]}, "run_times": {"this_property": ["r²SCAN+rVV10 single point with electric field gradients (8 atoms, 168 k-points, 800 eV cutoff): 40 s on 4 vCPUs (AMD EPYC).", "r²SCAN+rVV10 single point (8 atoms, 168 k-points): 31 s on 4 vCPUs (AMD EPYC).", "Together these used 4.7 vCPU-minutes."]}}